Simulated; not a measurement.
{"formula": "KPbMoF6", "space_group": "P-31c", "property": "magnetic ground state among collinear orders", "method": {"name": "r²SCAN+U (U = 2.7 eV on Mo)", "program": "dft", "known_error": "On oxides and halides with a U in our tests, it told rightly whether a magnet has a net moment or is an antiferromagnet in 158 of 184, missed measured ordered moments by 0.3 μB on average, and gave an order to 10 of 11 that really have none. Its competing phases and elements may have used any of our builds. Put on one zero, their energies agreed within 0.13 meV per atom in nine of ten, but about one magnetic run in fifty ended in another state."}, "notes": ["The moments are spins alone, and a site's is that within a sphere whose radius is about 0.4 of its atom's shortest bond. That holds only a third to three quarters of a 4d or 5d ion's spin.", "The values with spin–orbit coupling rest on a further run, with no atom moved and the spins started along c. All the others leave it out.", "The gap in r²SCAN+U may be too narrow, but a U on Mo or W can also open a gap in a crystal that is really a metal."], "caution": "Some of these results are doubtful; see the notes after them.", "values": {"magnetic_order": "ferromagnetic", "kind_of_order_is_decided_in_this_method": false, "net_moment_μB_per_formula_unit": 3.0, "magnetisation_T": 0.21, "site_moments_μB": {"Mo": 1.76}, "with_spin_orbit": {"sizes_of_spin_moments_μB": {"Mo": 1.76}, "net_spin_moment_μB_per_formula_unit": 2.99}, "without_it_on_the_same_k_points": {"sizes_of_spin_moments_μB": {"Mo": 1.76}, "net_spin_moment_μB_per_formula_unit": 3.0}, "list_of_orders": [{"order": "parallel spins", "energy_meV_per_magnetic_atom": 0}, {"order": "spins opposed in half of the Mo–Mo pairs at 6.03 Å and none at 6.24 Å", "energy_meV_per_magnetic_atom": 0.0}, {"order": "spins opposed in all of the Mo–Mo pairs at 6.03 Å and none at 6.24 Å", "energy_meV_per_magnetic_atom": 0.1}, {"order": "spins opposed in 1/3 of the Mo–Mo pairs at 6.03 Å and 2/3 at 6.24 Å", "energy_meV_per_magnetic_atom": 0.1}]}, "structure": {"cell": {"a": 6.24, "c": 9.659}, "sites": [["K", "2b", 0, 0, 0], ["Pb", "2c", "1/3", "2/3", 0.25], ["Mo", "2d", "2/3", "1/3", 0.25], ["F", "12i", 0.0467, 0.3874, 0.6376]], "relaxed_in": "r²SCAN+U (U = 2.7 eV on Mo)", "starting_structure": "a calculated one from the Alexandria database"}, "ground_state": {"method": "r²SCAN+U", "program": "dft", "energy_above_hull_meV_per_atom": 41}, "notes_on_the_results": {"notes": ["By their coarse meshes of k-points, the list's energies can be several meV off.", "The lowest orders that were compared lie within 1 meV per magnetic atom of each other, so in this method the crystal would order only below about 10 K, if at all, unless other pairs of spins couple more strongly.", "The magnetic order is undecided, since the lowest states are too close to rank with confidence. One of them has opposed spins and no net moment, and the values are for another.", "This is the lowest state found from seven collinear starts. The list's distances and energies, per Mo, are from rougher runs with fewer k-points, on the structure relaxed from parallel spins. In the rougher runs, an opposed order at +0.1 meV per Mo has a gap in r²SCAN+U that is 0.10 eV wider than parallel spins'. The list leaves out further states, from +0.1 up."]}}